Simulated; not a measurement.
{"formula": "Sr3Ir2In2", "space_group": "Pbcm", "property": "relaxed structure and formation energy", "method": {"name": "r²SCAN", "program": "our DFT code", "known_error": "On alloys and other crystals with few anions or none in our tests, it missed measured formation enthalpies by 0.05 eV per atom and volumes by 1.5% on average. Its competing phases and elements may have used any of our builds. Put on one zero, their energies agreed within 0.13 meV per atom in nine of ten, but about one magnetic run in fifty ended in another state."}, "notes": ["A learned potential took the relaxation's first steps, and DFT finished it. No distortion of lower symmetry was looked for, except any that an order of spins or orbitals brings, so the crystal may be unstable against one.", "The values with spin–orbit coupling rest on a further run, with no atom moved. All the others leave it out. In our tests on six compounds, our DFT code and VASP differed by 0.01 eV per atom on average in the coupling's effect on the formation energy.", "The hull is built from a list of measured and predicted phases of these elements, in the same method. Most of those were relaxed by a learned potential and then loosely by DFT, which in a few left the potential's cell as it was.", "In our tests the cohesive energies of 22 transition metals missed by 0.4 eV per atom on average, and a compound carries its elements' errors in proportion.", "The states at the Fermi level are averaged over about 0.1 eV.", "A label such as Sr1 counts that element's sites, in the structure's order.", "The formation energy is relative to fcc Sr (ferromagnetic in r²SCAN, unlike the real metal; the moments lower that metal by about 8 meV per Sr atom), fcc Ir and tetragonal In.", "Our list of phases has no other structure of this formula, so none was compared."], "values": {"formation_energy_eV_per_atom": -0.441, "energy_above_hull_meV_per_atom": 44, "cohesive_energy_eV_per_atom": 3.93, "band_gap_eV": 0.0, "states_at_fermi_level_per_eV_per_atom": 0.39, "unenhanced_sommerfeld_coefficient_mJ_per_K2_per_mol_of_atoms": 0.91, "density_g_per_cm3": 7.62, "volume_Å3_per_atom": 27.3, "magnetic_order": "none", "formation_energy_with_spin_orbit_eV_per_atom": -0.426, "band_gap_with_spin_orbit_eV": 0.0, "states_at_fermi_level_with_spin_orbit_per_eV_per_atom": 0.44, "dimensions_of_bonding": 3, "is_polar": false, "nearest_neighbours_Å": {"Ir–In": 2.7, "Sr–Ir": 3.08, "Sr–In": 3.19}, "neighbours": {"Sr1": "5 In at 3.19 to 3.68 Å, 4 Ir (2 at 3.31 and 2 at 3.38 Å) and 4 Sr (2 at 3.94 and 2 at 4.00 Å)", "Sr2": "4 Ir at 3.08 to 3.36 Å, 5 In at 3.39 to 3.82 Å and 4 Sr at 3.69 to 4.00 Å", "Ir": "3 In (1 at 2.70, 1 at 2.73 and 1 at 2.77 Å), 6 Sr at 3.08 to 3.38 Å and 1 Ir at 3.29 Å", "In1": "4 Ir (2 at 2.73 and 2 at 2.77 Å) and 8 Sr at 3.39 to 3.82 Å [distorted icosahedron]", "In2": "2 Ir at 2.70 Å (118° apart) and 7 Sr at 3.19 to 3.52 Å"}, "lowest_mixture_of_other_formulas": [{"formula": "SrIn", "space_group": "Fdd2", "share_of_atoms": 0.571, "formation_energy_eV_per_atom": -0.564, "structure_is_from": "the Materials Project"}, {"formula": "SrIr2", "space_group": "P4_132", "share_of_atoms": 0.429, "formation_energy_eV_per_atom": -0.379, "structure_is_from": "our own calculations"}], "energy_above_that_mixture_meV_per_atom": 44}, "structure": {"cell": {"a": 6.189, "b": 8.397, "c": 14.712}, "sites": [["Sr", "4d", 0.1231, 0.2509, 0.25], ["Sr", "8e", 0.3508, 0.6011, 0.0924], ["Ir", "8e", 0.1416, 0.5302, 0.5929], ["In", "4c", 0.1089, 0.25, 0], ["In", "4d", 0.3485, 0.9054, 0.25]], "relaxed_in": "r²SCAN", "before_relaxation": {"source": "a calculated one from the Alexandria database", "space_group": "Pbcm", "cell": {"a": 6.208, "b": 8.432, "c": 14.832}, "sites": [["Sr", "4d", 0.1209, 0.2496, 0.25], ["Sr", "8e", 0.3498, 0.601, 0.0924], ["Ir", "8e", 0.1434, 0.5308, 0.5939], ["In", "4c", 0.1117, 0.25, 0], ["In", "4d", 0.3536, 0.9036, 0.25]]}}, "notes_on_the_results": {"notes": ["No lower state came from starting with parallel or opposed spins."]}, "run_times": {"relaxation_and_ground_state": ["The learned potential PET-MAD, first guess at the structure, which DFT may not use (28 atoms): 11 s on 4 vCPUs (AMD EPYC).", "Our DFT code, r²SCAN single point (28 atoms, 12 k-points, spin-polarised): 62 s on 4 vCPUs (Intel Xeon).", "Our DFT code, r²SCAN single point, 9 runs: from 16 s to 66 s (both of those: 28 atoms, 48 k-points, spin-polarised, light settings) on 16 vCPUs, summing to 6.1 min.", "Our DFT code, r²SCAN relaxation (28 atoms, 60 k-points, 6 steps): 59 s on 16 vCPUs (Intel Xeon).", "Our DFT code, r²SCAN single point with band energies (28 atoms, 60 k-points, bands at 84 k-points): 2.4 min on 16 vCPUs (Intel Xeon).", "Our DFT code, r²SCAN single point with density of states (28 atoms, 30 k-points, 240-point k-mesh for the density of states): 65 s on 16 vCPUs (Intel Xeon).", "Our DFT code, r²SCAN+SOC single point with density of states (28 atoms, 30 k-points, 240-point k-mesh for the density of states): 3.3 min on 16 vCPUs (Intel Xeon).", "Together these used 3.8 vCPU-hours."]}}